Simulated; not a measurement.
{"formula": "CrP4", "space_group": "C2/c", "property": "surface energy and band edges", "of": {"face": "(0 0 1)", "termination": "2 P, with Cr at 0.36 Å beneath it as cut"}, "method": {"name": "r²SCAN on a slab, with HSE06 for the band edges that are marked so", "program": "dft", "known_error": "Magnets with a gap are untested, and on ten faces of other crystals ionisation energies were on average 0.8 eV too low in r²SCAN and 0.4 eV off in HSE06, and up to 1.7 and 1.1 too low."}, "notes": ["Those differ slightly, which adds to the error of any difference between the runs, and can by itself fail a check.", "The slab was started in the crystal's magnetic order, and no other was tried at the face.", "The band edges given are the crystal's own.", "Broken P–P bonds may be left dangling, and a face that rebonds can have a far lower energy and other band edges.", "The surface stress is rough: in our test on one face of a metal, it went from 0.8 to 1.9 N/m with the mesh and the thickness.", "The moments are sizes, for each element's outermost atoms, however deep those lie. Each is within a sphere whose radius is about 0.4 of its atom's shortest bond, so a change in that bond at the face changes the value by that alone.", "The cut breaks 7.1 Cr–P (2.44 Å) and 3.6 P–P (2.21 Å) bonds per nm², for the two new faces together.", "The slab's atoms weren't shaken in DFT, so any distortion that orders the orbitals at the face may have been missed. In our tests with a U on six faces whose ions have a choice of orbitals, shaking lowered two surface energies, by 12 and 23%.", "The slab is bare and stoichiometric. A learned potential (PET-OMat) chose its cut and starting positions, from which r²SCAN relaxed it, with its middle held. A reconstruction may have been missed.", "The remaining notes are on the crystal's structure and ground state.", "r²SCAN can choose the wrong magnetic order, or give one to a crystal that really has none."], "caution": "Some of these results are doubtful; see the notes after them.", "structure": {"cell": {"a": 5.188, "b": 10.848, "c": 5.924, "beta": 111.21}, "sites": [["Cr", "4e", 0, 0.0699, 0.25], ["P", "8f", 0.2269, 0.2729, 0.8115], ["P", "8f", 0.2273, 0.4163, 0.319]], "relaxed_in": "r²SCAN", "starting_structure": "a calculated one from the Materials Project", "slab": {"atoms": 60, "thickness_A": 16.6, "surface_cell": {"a": 5.19, "b": 10.85, "gamma": 90.0}}}, "values": {"surface_energy_J_per_m2": 0.6, "ionisation_energy_eV": 4.88, "electron_affinity_eV": 4.73, "ionisation_energy_hse06_eV": 5.28, "electron_affinity_hse06_eV": 4.4, "work_function_eV": 4.93, "gap_at_face_eV": 0.0, "tensile_surface_stress_averaged_over_directions_N_per_m": 0.3, "outer_atoms_move_out_from_slab_middle_A": {"P": {"least": 0.11, "greatest": 0.3}}, "moment_within_spheres_of_topmost_atoms_μB": {"Cr": 2.61}, "their_moment_within_spheres_in_the_crystal_μB": {"Cr": 1.49}}, "ground_state": {"method": "r²SCAN", "program": "dft", "energy_above_hull_meV_per_atom": 0, "magnetic_order": "antiferromagnetic"}, "notes_on_the_results": {"notes": ["The slab has next to no gap. That may be because its faces have states of their own, but also because its d or f electrons have filled other orbitals than in the crystal, so all its values are doubtful.", "HSE06 was run on a mesh that is coarse for a slab with no gap, so its band edges are less sure.", "The remaining notes are on the crystal's structure and ground state.", "Calculated moments can open a gap as narrow as this crystal's in one that is really a metal, as r²SCAN's do in TaSe₂, though a real gap may also be wider."]}, "run_times": {"this_property": ["The learned potential PET-OMat, first guess at the structure, which DFT may not use (20 atoms): 11 s on 4 vCPUs (AMD EPYC).", "The learned potential PET-OMat, screening and relaxations of candidate slabs, 4 runs: from 61 s (at most 96 atoms, 1 face) to 4.3 min (at most 96 atoms, 11 faces) on 16 vCPUs (AMD EPYC), summing to 10 min.", "r²SCAN relaxation in a fixed cell, 6 runs (spin-polarised, cell with vacuum): from 30 s (40 atoms, 15 k-points, 5 steps) to 3.3 min (100 atoms, 8 k-points, 6 steps) on 16 vCPUs (AMD EPYC), summing to 11 min.", "r²SCAN relaxation in a fixed cell (40 atoms, 28 k-points, spin-polarised, cell with vacuum, 3 steps): 5.7 min on 16 vCPUs (AMD EPYC).", "r²SCAN single point, 12 runs (spin-polarised): from 14 s (20 atoms, 120 k-points) to 2.2 min (120 atoms, 10 k-points, cell with vacuum) on 16 vCPUs (AMD EPYC), summing to 11 min.", "r²SCAN single point with band energies, 4 runs (spin-polarised): from 10 s (20 atoms, 72 k-points, bands at 1 k-point) to 4.5 min (120 atoms, 10 k-points, bands at 17 k-points, cell with vacuum) on 16 vCPUs (AMD EPYC), summing to 12 min.", "r²SCAN single point with band energies (20 atoms, 24 k-points, bands at 1 k-point, spin-polarised): 16 s on 4 vCPUs (AMD EPYC).", "HSE06 single point with band energies (20 atoms, 24 k-points, bands at 1 k-point, spin-polarised): 49 s on 16 vCPUs (AMD EPYC).", "HSE06 single point, 2 runs (spin-polarised): 2.8 min (20 atoms, 24 k-points) and 55 min (40 atoms, 8 k-points, cell with vacuum) on 16 vCPUs (AMD EPYC).", "HSE06 single point (80 atoms, 3 k-points, spin-polarised, cell with vacuum): 39 min on 32 vCPUs (AMD EPYC).", "HSE06 single point, unfinished (60 atoms, 6 k-points, spin-polarised, cell with vacuum): 5.0 h on 16 vCPUs (AMD EPYC).", "Together these used 130 vCPU-hours.", "These runs were for 3 cuts of its faces together."]}}